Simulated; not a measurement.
{"formula": "YNi4Pd", "space_group": "F-43m", "property": "magnetic ordering temperature, exchange couplings and magnons", "method": {"name": "r²SCAN linear response, with a classical Monte Carlo", "program": "The DFT code and UppASD 6.0.2"}, "notes": ["The spins are turned slightly, with all the electrons free to relax, and the energy is mapped on E = −Σ J e·e over pairs of unit vectors, so a positive J favours parallel spins.", "The Curie–Weiss temperature is much rougher than an ordering temperature, and can have the wrong sign where couplings compete.", "A coupling's neighbours are the number of such pairs that an atom of its first site has, on average.", "The remaining notes are on the crystal's structure and ground state.", "r²SCAN can give a metal moments that are too large, or that the real one lacks, and can choose the wrong order."], "caution": "Some of these results are doubtful; see the notes after them.", "values": {"curie_temperature_K": 273, "mean_field_temperature_K": 379, "curie_weiss_temperature_K": 379, "model_keeps_the_order": true, "magnon_bandwidth_meV": 607, "mean_spins_with_what_they_induce_μB": {"Ni": 0.48}, "chief_couplings": [{"pair": "Ni–Ni", "distance_Å": 2.41, "neighbours": 3, "J_meV": 17.5}, {"pair": "Ni–Ni", "distance_Å": 2.46, "neighbours": 3, "J_meV": 10.6}, {"pair": "Ni–Ni", "distance_Å": 4.21, "neighbours": 12, "J_meV": 1.3}, {"pair": "Ni–Ni", "distance_Å": 4.86, "neighbours": 6, "J_meV": -2.6}, {"pair": "Ni–Ni", "distance_Å": 4.86, "neighbours": 6, "J_meV": -0.1}, {"pair": "Ni–Ni", "distance_Å": 5.43, "neighbours": 6, "J_meV": 0.6}, {"pair": "Ni–Ni", "distance_Å": 6.42, "neighbours": 12, "J_meV": 0.7}]}, "structure": {"cell": {"a": 6.88}, "sites": [["Y", "4a", 0, 0, 0], ["Ni", "16e", 0.6237, 0.6237, 0.6237], ["Pd", "4c", 0.25, 0.25, 0.25]], "relaxed_in": "r²SCAN", "starting_structure": "a calculated one from the Open Quantum Materials Database"}, "ground_state": {"method": "r²SCAN", "program": "dft", "energy_above_hull_meV_per_atom": 84, "magnetic_order": "ferromagnetic"}, "notes_on_the_results": {"notes": ["In this calculation it is a metal. The moment on Y (0.11 μB) counts as induced, and not as a spin. Induced moments are by Hirshfeld's partitioning.", "All of one atom's couplings add up to: Ni +98.1 meV. The model fades them out between 12 and 24 Å, and each sum is of the faded ones, though the chief couplings are given whole.", "In the model this order is stable against every small turn, so no spiral, canting or other order lies lower.", "Moments this small change their size as they turn, which the model leaves out, so the temperatures may be wrong by a factor of two or more.", "The magnons are from linear spin-wave theory without anisotropy, and the stiffness D of ħω = Dq² is 436 meV Å². That is an exchange stiffness A of 4.2 pJ/m. But the long waves depend too much on distant couplings for that to be given as a value. The higher magnons would be broadened by the electrons' spin flips. The model holds these small moments at a fixed size, so its magnons may be far off.", "The response is on a k-mesh of 1,000 points, with a smearing of 0.1 eV.", "A metal's distant couplings converge slowly. In our test on 142 metals of up to 16 atoms, by the force theorem, a k-mesh 1.5 times as fine, with the couplings faded out by 36 Å, changed the mean-field temperature by a median 1%. It changed those stiffnesses and magnon speeds that we would give as values by a median 3%, and one in ten by over 14%, and it reversed the order's stability against small turns in 9 of the metals."]}, "run_times": {"this_property": ["r²SCAN single point (6 atoms, 6×6×6 k-mesh, spin-polarised, light settings): 7 s on 4 vCPUs (Intel Xeon).", "r²SCAN single point with exchange couplings (6 atoms, 10×10×10 k-mesh, spin-polarised): 8.8 min on 4 vCPUs (Intel Xeon).", "UppASD, classical Heisenberg Monte Carlo temperature scan with the model's ground state and spin waves (4 spins and 5,720 couplings per cell, supercells of some thousands of spins): 8.7 min on 4 vCPUs (AMD EPYC).", "Together these used 70 vCPU-minutes."]}}